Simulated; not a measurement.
{"defect": "a vacancy of O", "place": "1.4 Å from the electrode's outer plane at interface 2", "stack": "amorphous HfO₂ between W(110) electrodes with 6.2 more O per nm²", "series": ["A vacancy of O, in a stack of amorphous HfO₂ between W(110) electrodes with 6.2 more O per nm², by its depth", "A vacancy of O at the interface, for amorphous HfO₂ between electrodes, by the electrode"], "model": "The clean cell has 250 atoms and an area of 114 Å², with sides of 10.4 and 11.0 Å. It repeats the electrode and the oxide with no vacuum, so it's a shorted capacitor with two interfaces, whose outer planes of metal are 19.9 Å apart. The electrode is 5 atomic planes of bcc W(110). It has r²SCAN's lattice. The oxide has 7 O atoms beyond its formula for each interface. So thin a glass lies partly in layers along the electrodes. The learned potential PET-MAD melted the oxide and cooled it over 19 ps to its bulk's density, with springs that kept the electrode whole and the layers from mixing. r²SCAN took the lowest of 3 such stacks, tried 28 local disturbances on it (none of the last round lowered it by over 0.06 eV), and relaxed its atoms and period. It is one model, and a real interface has many structures. A barrier comes from a straight line through the oxide's inner potentials, extended towards the metal, though in a glass they can bend. ", "method": "Plane-wave PAW DFT, with waves that fade out about a cutoff of 510 eV and end at 561, a shifted 2×2×1 k-mesh and 0.2 eV of Gaussian smearing, extrapolated to none. The meta-GGA r²SCAN relaxed all the atoms. The screened hybrid HSE06, the meta-GGA LAK and the GGA PBEsol are single points on its structures. Each functional's last run had a search for lower electronic states, and a free spin unless a note says otherwise. A hybrid gives the oxide the widest gap of these, and is the least suited to the metal. The learned potential PET-MAD relaxed 11 starts at this site. r²SCAN relaxed 3 of the resulting forms. Before r²SCAN's lowest form was chosen, another learned potential relaxed 64 distortions of the best so far, and r²SCAN relaxed 1 of the new forms that it gave. The lattice is the clean stack's. Every formation energy includes r²SCAN's step to a 4×4×1 mesh, which is +0.07 eV. The oxide's band edges are its bulk's in the same functional, lined up by the potential at its inner atoms. A glass's lie in the tails of its bands. The cell is neutral, so any charge on the defect comes from the electrodes, whose Fermi level sets it. Every value is for this cell's 8.8 × 10¹³ defects per cm², with no correction to a lone defect. Inside the oxide that density favours smaller charges, lowers a positive defect's levels and raises a negative one's. No value has vibrations or temperature.", "known_errors": "That failed our check, as it did no better between like cases than predicting no change. Against 8 measured barriers for electrons, in stacks with oxidised interfaces, HSE06 was 0.80 eV off on average (25% of their size), mostly too low. That failed our check, as it did no better between like cases than predicting no change. A defect's shift of the barrier had the measured sign in 9 of 9 cases in HSE06, as a median over sites, though 7 of those medians were under 0.1 eV. No formation energy or size of a shift was checked. Where this model's barriers differ from a real gate's, a defect inside the oxide can take another charge there, and its energy differs by about its charge times that. In r²SCAN, doubling the cell's area (at one k-point) lowered the formation energies of charged defects inside the oxide by 0.07 to 0.21 eV in HfO₂ (four cases, averaging 3.5% of their mean size) and by 0.4 to 0.5 eV in SiO₂ (three, 23%). It moved two in amorphous Al₂O₃ by −0.1 and +0.7 eV, the second of which had rebuilt the small cell's glass, and two at an interface by up to 0.06 eV. A harder search, from other random starts, agreed within 0.02 eV in 22 of 23 sampled cases, and lowered one O vacancy in a glass by 1.4 eV (23%). Both used only PET-MAD. Further starts from another learned potential lowered 5 of 50 cases by over 0.1 eV, by a median of 0.4 eV (19%) and up to 4.8, and the method says whether this case had those. No search annealed, so a lower form can still be missed, above all in a glass.", "conventions": "A formation energy exchanges atoms with O₂ molecules. Edges and peaks count from the Fermi level, and the near atoms' places from the defect, with z rising through the oxide from interface 1 to 2. The barrier runs from the Fermi level to the oxide's conduction edge. The bands' shift fades towards a far electrode because the two are shorted. The barrier's shift follows that of the bands back to the nearer interface, and a positive one raises the electrode's effective work function. A peak is one in the density of Kohn–Sham states on the oxide's atoms near the defect, between −5 and +2.8 eV, and isn't a charge transition level. An orbital of both spins that lay wholly on those atoms would count as two states. The energy of moving this site's O atom elsewhere is the vacancy's formation energy plus that of the O in its new place, in a separate cell with r²SCAN's structure, so the two don't interact. A negative scavenging energy means that the electrode's interior would take it. An O that is added at the interface often takes another's site and pushes that one along it or into the oxide, so its energy depends on this model's structure.", "the_site_in_the_clean_stack_in_r²SCAN": [{"atom": "O181", "bonds_angstrom": ["W 2.07", "Hf 2.11", "W 2.21", "W 2.23"], "bader_charge": -1.29}], "formation_energy_eV": {"HSE06": 4.67, "LAK": 4.76, "r²SCAN": 4.85, "PBEsol": 4.68}, "scavenging_energies_eV": {"between the electrode's inner atoms": {"HSE06": 5.25, "LAK": 5.24, "r²SCAN": 4.93, "PBEsol": 4.54}}, "moving_its_O_to_the_nearer_interface_eV": {"HSE06": 0.68, "LAK": 0.49, "r²SCAN": 0.53, "PBEsol": 0.51}, "shift_of_that_barrier_eV": {"HSE06": 0.12, "LAK": 0.11, "r²SCAN": 0.1, "PBEsol": 0.09}, "agreement_of_the_functionals": {"formation_energy": "the same sign in all, with a spread of 0.18 eV, or 4% of its mean size", "shift_of_the_barrier": "the same sign in all, with a spread of 0.03 eV, or 29% of its mean size"}, "relaxed_structure": {"r²SCAN": {"bonds_angstrom": {"W13": {"O160": 2.23, "W12": 2.64, "W2": 2.66, "W28": 2.75, "W9": 2.75, "W31": 2.77, "W18": 3.08, "W8": 3.26, "W29": 3.26, "Hf128": 3.35}, "Hf128": {"O87": 2.03, "O86": 2.04, "O244": 2.06, "O111": 2.25, "O154": 2.38, "W13": 3.35, "W12": 3.46}, "W12": {"O103": 2.11, "W8": 2.62, "W13": 2.64, "W18": 2.71, "W27": 2.73, "W28": 3.11, "W2": 3.14, "W15": 3.2, "W17": 3.21, "Hf128": 3.46}, "W2": {"O208": 2.1, "W18": 2.6, "W21": 2.63, "W13": 2.66, "W3": 2.78, "W20": 3.03, "W31": 3.12, "W12": 3.14, "W6": 3.21}}, "distances_across_the_vacancy_angstrom": {"W13–W12": {"now": 2.64, "clean": 2.73}, "W13–W2": {"now": 2.66, "clean": 2.79}, "W12–W2": {"now": 3.14, "clean": 3.2}, "W13–Hf128": {"now": 3.35, "clean": 3.52}, "Hf128–W12": {"now": 3.46, "clean": 3.53}, "Hf128–W2": {"now": 4.35, "clean": 4.24}}, "new_bonds_between_host_atoms_angstrom": {"Hf185–O196": 2.55}, "broken_bonds_angstrom": {"W2–O155": 3.05}, "largest_move_of_a_host_atom_angstrom": {"within 5 Å": 0.59, "beyond": 0.2}, "near_atoms_angstrom": {"W13": [-0.88, 1.36], "Hf128": [0.34, 1.08, -1.76], "W12": [1.69, 0.46, 1.37], "W2": [-0.66, -1.62, 1.5], "O86": [0.42, -0.87, -2.35], "O208": [0.26, -2.77, 0.01], "O160": [-2.74, 0.15], "O103": [2.82, -0.67, -0.02], "O244": [-1.51, 1.96, -1.89], "O87": [2.35, 1.33, -1.73], "W1": [2.0, -2.3, 1.32], "Hf170": [0.25, -2.93, -2.0], "W18": [0.52, -0.6, 3.58], "O155": [-3.08, -2.07, -0.29], "W3": [-3.35, -0.95, 1.35], "W8": [1.65, 3.07], "O154": [0.85, 3.36, -2.22], "W9": [-1.0, 3.78, 1.38], "W28": [0.29, 2.13, 3.58], "O111": [0.53, 1.21, -3.99], "W31": [-2.14, 0.09, 3.65], "W21": [-1.92, -2.64, 3.57], "W27": [2.95, 1.44, 3.59], "W20": [0.76, -3.33, 3.56], "W6": [-3.18, -3.59, 1.24], "W17": [3.17, -1.28, 3.62], "W15": [4.21, 2.43, 1.39], "W29": [-2.35, 2.85, 3.63]}}}, "other_minima_without_the_electronic_search": {"r²SCAN": [{"eV_higher": 0.74}]}, "electrons": {"HSE06": {"oxide_edges_nearest_the_defect_in_the_clean_stack_eV": {"valence": -4.22}, "those_edges_as_the_layer_of_defects_shifts_them_eV": {"valence": -4.13, "conduction": 1.42}, "peaks_that_it_adds_in_that_gap": "none found", "bader_electrons_gained_by_the_electrode": 1.13, "bader_charges": {"W13": 0.05, "Hf128": 2.53, "W12": 0.2, "W2": 0.32}, "their_changes_from_the_clean_stack": {"W13": -0.49, "Hf128": -0.18, "W12": -0.3, "W2": -0.42}, "spin_on_the_near_atoms_muB": 0.0, "shift_of_the_oxide's_bands_eV_by_distance_from_that_interface": {"4 Å": 0.09, "7 Å": 0.09, "10 Å": 0.08, "13 Å": 0.06, "16 Å": 0.05}}, "LAK": {"oxide_edges_nearest_the_defect_in_the_clean_stack_eV": {"valence": -3.56}, "those_edges_as_the_layer_of_defects_shifts_them_eV": {"valence": -3.49, "conduction": 1.09}, "peaks_that_it_adds_in_that_gap": "none found", "bader_electrons_gained_by_the_electrode": 1.15, "bader_charges": {"W13": 0.03, "Hf128": 2.52, "W12": 0.2, "W2": 0.33}, "their_changes_from_the_clean_stack": {"W13": -0.51, "Hf128": -0.18, "W12": -0.28, "W2": -0.41}, "spin_on_the_near_atoms_muB": 0.0, "shift_of_the_oxide's_bands_eV_by_distance_from_that_interface": {"4 Å": 0.08, "7 Å": 0.08, "10 Å": 0.07, "13 Å": 0.05, "16 Å": 0.04}}, "r²SCAN": {"oxide_edges_nearest_the_defect_in_the_clean_stack_eV": {"valence": -3.45, "conduction": 1.0}, "those_edges_as_the_layer_of_defects_shifts_them_eV": {"valence": -3.38, "conduction": 1.06}, "peaks_that_it_adds_in_that_gap": "none found", "bader_electrons_gained_by_the_electrode": 1.12, "bader_charges": {"W13": 0.05, "Hf128": 2.47, "W12": 0.2, "W2": 0.31}, "their_changes_from_the_clean_stack": {"W13": -0.48, "Hf128": -0.18, "W12": -0.29, "W2": -0.42}, "spin_on_the_near_atoms_muB": 0.0, "shift_of_the_oxide's_bands_eV_by_distance_from_that_interface": {"4 Å": 0.07, "7 Å": 0.07, "10 Å": 0.07, "13 Å": 0.05, "16 Å": 0.04}}, "PBEsol": {"oxide_edges_nearest_the_defect_in_the_clean_stack_eV": {"valence": -3.1}, "those_edges_as_the_layer_of_defects_shifts_them_eV": {"valence": -3.04, "conduction": 0.85}, "peaks_that_it_adds_in_that_gap": "none found", "bader_electrons_gained_by_the_electrode": 1.06, "bader_charges": {"W13": 0.06, "Hf128": 2.35, "W12": 0.19, "W2": 0.3}, "their_changes_from_the_clean_stack": {"W13": -0.45, "Hf128": -0.18, "W12": -0.29, "W2": -0.42}, "spin_on_the_near_atoms_muB": 0.0, "shift_of_the_oxide's_bands_eV_by_distance_from_that_interface": {"4 Å": 0.07, "7 Å": 0.06, "10 Å": 0.06, "13 Å": 0.04, "16 Å": 0.03}}}, "run_times": ["search of the defect's forms with the learned potential PET-MAD, 3 runs (249 to 251 atoms): 193 to 427 s each on 16 vCPUs (AMD EPYC).", "relaxation with r²SCAN, 20 runs (249 to 251 atoms): 175 to 1,447 s each on 16 vCPUs (AMD EPYC, Intel Xeon).", "single point with r²SCAN, 8 runs (249 to 251 atoms): 281 to 1,359 s each on 32 vCPUs (AMD EPYC, Intel Xeon).", "relaxations with a learned potential, and not DFT, 3 runs (249 to 251 atoms): 10 to 16 s each on one shared H100.", "single point with HSE06 (250 atoms): 222 s on one H100.", "single point with HSE06, 3 runs (249 to 251 atoms): 193 to 238 s each on one H200.", "single point with LAK, 4 runs (249 to 251 atoms): 974 to 3,288 s each on 32 vCPUs (AMD EPYC, Intel Xeon).", "single point with PBEsol, 4 runs (249 to 251 atoms): 487 to 795 s each on 32 vCPUs (AMD EPYC, Intel Xeon).", "survey of an interstitial's places with the learned potential PET-MAD, 2 runs (251 atoms): 118 to 124 s each on 16 vCPUs (AMD EPYC)."]}